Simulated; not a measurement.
{"formula": "NaMnCl4", "space_group": "C2/c", "property": "orbital make-up of the electronic states", "method": {"name": "r²SCAN+U+rVV10 (U = 1.7 eV on Mn), with Löwdin's projections of the states", "program": "our DFT code", "known_error": "In our tests on eleven compounds of Cr to Ni, VASP's U, which acts on other orbitals than our DFT code's, gave the d states 1 to 9 points more of the valence edge, in one made the lowest empty state another band's, and moved the d states' centre up by up to 0.4 eV and the anion's p down by up to 0.6 in the five where those were compared, while another choice of orbitals often changes a share by 10 to 60% of itself."}, "notes": ["Our DFT code projects the states on free atoms' orbitals, made orthogonal by Löwdin's method, and our own script averages over energy, so counts and shares are approximate.", "A shell's centre is the mean energy of the middle 80% of its filled states, over all its element's atoms, and its marks are the means around their 10% and 90% points. Its count includes its share of the bonds, so a formally empty shell has one too.", "Energies are from the valence-band top, and states are counted down to −12 eV, or −17 for Cl 3p. A shell may have gaps between its marks, so its centre is a mean and needn't be a level. Weight in a distant band can pull a mark far out, and the centre too.", "The U lowers the filled states of the shell that it acts on and raises the empty ones, so these figures depend on its size.", "The shares of the highest filled and the lowest empty state are means over any states that are degenerate with them. Those within 0.3 eV can differ, since a flatter band nearby can outweigh that state.", "The rest of the states lies in shells that aren't named, such as most elements' outer s, or in no orbital, as between the atoms. Most metals' empty p shells aren't projected on, so their neighbours' counts and shares take in part of that weight.", "The remaining notes are on the crystal's structure and ground state.", "In our tests on five chlorides and bromides, the gap in r²SCAN with a U was up to 1.5 eV too narrow.", "r²SCAN+U+rVV10 can choose the wrong magnetic order, or give one to a crystal that really has none."], "caution": "The crystal's structure or ground state is in some doubt; see the notes after the results.", "values": {"filled_shells": {"Mn 3d": {"electrons_per_atom": 5.1, "centre_eV": -3.36, "lower_mark_eV": -4.3, "upper_mark_eV": -1.1}, "Cl 3p": {"electrons_per_atom": 5.5, "centre_eV": -1.61, "lower_mark_eV": -3.5, "upper_mark_eV": -0.3}}, "shares_within_0.3_eV_of_the_valence_band_top_percent": {"Cl 3p": 89, "Mn 3d": 10, "the rest": 1}, "shares_within_0.3_eV_of_the_conduction_band_bottom_percent": {"Cl 3p": 60, "Mn 3d": 38, "the rest": 3}, "shares_of_the_highest_filled_state_percent": {"Cl 3p": 87, "Mn 3d": 12, "the rest": 1}, "shares_of_the_lowest_empty_state_percent": {"Cl 3p": 58, "Mn 3d": 39, "the rest": 3}}, "structure": {"cell": {"a": 15.344, "b": 3.746, "c": 11.657, "beta": 122.59}, "sites": [["Na", "4e", 0, 0.2426, 0.25], ["Mn", "4c", 0.25, 0.25, 0], ["Cl", "8f", 0.0849, 0.2557, 0.955], ["Cl", "8f", 0.2033, 0.1727, 0.3323]], "relaxed_in": "r²SCAN+U+rVV10 (U = 1.7 eV on Mn)", "starting_structure": "a calculated one from the Alexandria database"}, "ground_state": {"method": "r²SCAN+U+rVV10", "program": "our DFT code", "energy_above_hull_meV_per_atom": 7, "magnetic_order": "antiferromagnetic"}, "notes_on_the_results": {"notes": ["The remaining notes are on the crystal's structure and ground state.", "Learned potentials relaxed some other structures of this formula and put them higher, and DFT didn't calculate them, so one may still be lower.", "The electrons with a U may settle in several states, and this is the lowest that a search found in this cell."]}, "run_times": {"this_property": ["Our DFT code, r²SCAN+U+rVV10 single point with density of states (24 atoms, 48 k-points, 384-point k-mesh for the density of states, spin-polarised): 90 s on 16 vCPUs (AMD EPYC)."]}}